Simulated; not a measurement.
{"formula": "KTlS4", "space_group": "P1", "property": "spin–orbit splittings at the band edges", "method": {"name": "r²SCAN with spin–orbit coupling", "program": "dft", "known_error": "In our tests on 11 semiconductors with no atom heavier than tellurium, r²SCAN's split-off energies were typically 5% under the measured ones (in Carrier and Wei, arXiv:cond-mat/0403409), while its gaps are usually too narrow, and its spin splittings have had only one test against measurement (Sakano et al., arXiv:1205.3005)."}, "notes": ["The bands, and so the gap, were made self-consistent with spin–orbit coupling, with no atom moved.", "Coordinates of k are in the reciprocal axes of the conventional cell.", "The remaining notes are on the crystal's structure and ground state.", "Without spin–orbit coupling, a narrow gap in r²SCAN+rVV10 of a compound of Sb, Te, Hg or Tl can be too wide as well as too narrow.", "With spin–orbit coupling a gap in r²SCAN+rVV10 is usually too narrow, so it needn't be nearer the real one than the gap without."], "caution": "Some of these results are doubtful; see the notes after them.", "structure": {"cell": {"a": 4.368, "b": 4.963, "c": 7.198, "alpha": 85.24, "beta": 83.32, "gamma": 89.02}, "sites": [["K", "1a", 0, 0, 0], ["Tl", "1a", 0.0032, 0.4703, 0.3972], ["S", "1a", 0.4403, 0.5233, 0.7401], ["S", "1a", 0.5, 0.4942, 0.0192], ["S", "1a", 0.4938, 0.9981, 0.389], ["S", "1a", 0.5592, 0.9416, 0.6665]], "relaxed_in": "r²SCAN+rVV10", "starting_structure": "a calculated one from the Alexandria database"}, "values": {"r²SCAN_gap_without_the_coupling_eV": 0.73, "r²SCAN_gap_with_the_coupling_eV": 0.58, "valence_top_at": "near k = (0.49, −0.01, 0.51)", "conduction_bottom_at": "near k = (0.49, 0.01, 0.53)", "valence_spin_splitting_meV": 13, "valence_spin_splitting_coefficient_α_eV_Å": 0.43, "conduction_spin_splitting_meV": 52, "conduction_spin_splitting_coefficient_α_eV_Å": 0.86}, "ground_state": {"method": "r²SCAN+rVV10", "program": "dft", "energy_above_hull_meV_per_atom": 55, "magnetic_order": "none"}, "notes_on_the_results": {"notes": ["r²SCAN's gap with the coupling, 0.58 eV, is well under HSE06's with spin–orbit coupling, 1.03, which can make the spin splittings many times too large.", "Without the coupling, neither edge is a threefold level that lies clear of the other bands, so no split-off energy is given.", "Spins at the valence edge: the band's two branches lie 13 meV apart. The edge lies 0.023 Å⁻¹ from the zone-boundary point k = (0.5, 0, 0.5), where time reversal makes them meet, and 2.9 meV higher than the band there. Near that point they part by 2αk, with a linear coefficient α of 0.43 eV Å roughly along [3 −1 −1], 0.20 roughly along [1 3 −1], and next to nothing at right angles to both. The edge's offset is partly in a direction with less splitting, and parts the levels only as 0.016 Å⁻¹ would at the largest α. The spins mix Rashba's pattern with Dresselhaus's. Their component along any one axis makes up at most 83% of their squared length, with each direction of k weighted by its splitting squared. Rashba's pattern makes up 84% of the spins' squared length, with the same weights.", "Spins at the conduction edge: the band's two branches lie 52 meV apart. The edge lies 0.033 Å⁻¹ from the zone-boundary point k = (0.5, 0, 0.5), where time reversal makes them meet, and 14 meV lower than the band there. Near that point they part by 2αk, with a linear coefficient α of 0.86 eV Å roughly along [2 0 −1], 0.23 roughly along [2 2 1], and next to nothing at right angles to both. The spins keep mostly to one axis, roughly along [1 −3 0]. Their component along it makes up 93% of their squared length, with each direction of k weighted by its splitting squared. Rashba's pattern makes up 51% of the spins' squared length, with the same weights.", "The remaining notes are on the crystal's structure and ground state.", "The crystal's relaxation moved far from the starting structure."]}, "run_times": {"this_property": ["r²SCAN single point, 2 runs (6 atoms): 4 s (72 k-points) and 11 s (280 k-points) on 4 vCPUs (AMD EPYC).", "r²SCAN single point with band energies (6 atoms, 160 k-points, bands at 428 k-points): 12 s on 16 vCPUs (Intel Xeon).", "r²SCAN single point with band energies, 2 runs (6 atoms, 160 k-points): 7 s (bands at 15 k-points) and 10 s (bands at 22 k-points) on 4 vCPUs (AMD EPYC).", "r²SCAN+SOC single point with band energies (6 atoms, 96 k-points, with a search for the band edges over many further k-points): 11 s on 16 vCPUs (AMD EPYC).", "Together these used 8.3 vCPU-minutes."]}}